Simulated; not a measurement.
{"formula": "CoNiPd2", "space_group": "P4/mmm", "property": "Bader charges", "method": {"name": "r²SCAN, with Bader's analysis of the density", "program": "our DFT code", "known_error": "In our tests on over 100 crystals, our DFT code's and VASP's mean charges of an element differed by 0.01 e in the median, and by about 0.3 e at most, in perchlorates, where our DFT code's match a calculation with all the electrons."}, "notes": ["A Bader charge is not an oxidation state: in a salt it's usually smaller, and in an alloy it also counts how the atoms share the space.", "Our own script averages the atoms' charges, and gives any maximum of the density on a bond between two like atoms of a non-metal or metalloid to those atoms.", "Electrons between the atoms, as in an electride, count as an atom's unless the density has a maximum there.", "The remaining notes are on the crystal's structure and ground state.", "r²SCAN puts the magnetic metals Cr, Fe and Co too low in energy beside many of their compounds, so one that has been made can seem unstable, most of all where that element is among its competing phases.", "r²SCAN can give a metal moments that are too large, or that the real one lacks, and can choose the wrong order."], "values": {"mean_charges_e": {"Co": 0.42, "Ni": 0.23, "Pd": -0.32}, "mean_basin_volumes_Å3": {"Co": 10.8, "Ni": 11.0, "Pd": 15.1}}, "structure": {"cell": {"a": 2.66, "c": 7.338}, "sites": [["Co", "1a", 0, 0, 0], ["Ni", "1b", 0, 0, 0.5], ["Pd", "2h", 0.5, 0.5, 0.2509]], "relaxed_in": "r²SCAN", "starting_structure": "a calculated one from the Alexandria database"}, "ground_state": {"method": "r²SCAN", "program": "our DFT code", "energy_above_hull_meV_per_atom": 74, "magnetic_order": "ferromagnetic"}, "run_times": {"this_property": ["Our DFT code, r²SCAN single point with Bader charges (4 atoms, 3,888 k-points, spin-polarised): 2.7 min on 4 vCPUs (AMD EPYC)."]}}